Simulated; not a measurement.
{"formula": "CsTmS2", "space_group": "R-3m", "property": "point defect", "of": {"defect": "interstitial Tm"}, "method": {"name": "r²SCAN+rVV10 supercell at one k-point, searched from several starting structures in PBEsol, corrected for its size, and set against HSE06's band edges, with the 4f electrons of Tm held in the core, as many as Tm³⁺ has", "program": "VASP 6.6.1, with our DFT code for the band edges and the permittivity, and pydefect 0.10.1 for the correction", "known_error": "This sort of defect wasn't checked systematically, but donors' levels deeper than 0.1 eV were 0.4 eV from measured ones on average, and anion vacancies' 0.6 eV; any level at which the 4f shell of Tm gains or loses an electron is missing, and so is any charge that needs one; formation energies were 0.5 eV off for Schottky and Frenkel pairs, nearly all in halides, and a like calculation of neutral oxygen vacancies was 0.8 eV off."}, "notes": ["Charges from +3 to −1 were calculated, in a supercell of 48 atoms whose images lie 11.5 Å apart. There, at one mean-value k-point, away from Γ, VASP relaxed 15 defect structures with PBEsol, and then, with r²SCAN+rVV10, the best at each charge that the defect held. A relaxation stops, often at its first step in the second functional, once it is predicted to gain under 4 meV more in the first or 8 meV in the second, and that gain is counted. One that runs out of steps may have up to 50 meV left. The size correction (after Kumagai and Oba) uses a static permittivity of 8.8 to 12.7 by axis.", "The remaining notes are on the crystal's structure and ground state.", "Tm is calculated as trivalent, with its 4f electrons held in the core, so their moment and levels are left out. Its PAW file is pslibrary's, regenerated with an added f projector that was set by agreement with VASP.", "Tm's empty 4f level may really lie below the conduction band, and narrow the gap.", "The gap in r²SCAN+rVV10 is usually too narrow, unless a real 4f level lies inside it."], "caution": "Some of these results are doubtful; see the notes after them.", "structure": {"cell": {"a": 3.995, "c": 23.999}, "sites": [["Cs", "3a", 0, 0, 0], ["Tm", "3b", 0, 0, 0.5], ["S", "6c", 0, 0, 0.2269]], "relaxed_in": "r²SCAN+rVV10", "starting_structure": "a calculated one from the Materials Project"}, "values": {"host_band_gap_eV": 3.0, "stable_charges": [3, 2, 1, 0], "transition_levels": [{"charges": "+3/+2", "above_valence_band_eV": 2.11, "below_conduction_band_eV": 0.89}, {"charges": "+2/+1", "above_valence_band_eV": 2.22, "below_conduction_band_eV": 0.78}, {"charges": "+1/0", "above_valence_band_eV": 2.95, "below_conduction_band_eV": 0.05, "kind": "probably a shallow donor"}], "formation_energy_with_fermi_level_at_valence_band_top_eV": {"+3": -2.8, "+2": -0.69, "+1": 1.53, "0": 4.49}, "formation_energy_with_fermi_level_in_mid_gap_eV": 1.7, "growth_for_these_energies": {"favours_the_defect": "most", "chemical_potentials_from_elements_at_0_K_eV": {"Tm": -0.37}, "in_equilibrium_with": ["elemental Cs", "solid TmS from the Materials Project"]}, "opposite_growth": {"chemical_potentials_from_elements_at_0_K_eV": {"Tm": -6.07}, "in_equilibrium_with": ["solid Cs₂S₃ from the Materials Project", "solid Cs₂S₅ from the Materials Project"], "adds_to_formation_energy_eV": 5.7}, "unpaired_electrons_outside_4f_shells": {"+3": 0, "+2": 1, "+1": null, "0": 1}, "capture_of_a_carrier": {"charge_before": 2, "captures": "hole", "zero_phonon_line_eV": 2.11, "relaxation_energy_eV": 0.29, "mean_phonon_energy_meV": 31, "huang_rhys_factor": 9.1, "classical_barrier_to_nonradiative_capture_eV": 2.91, "emission_peak_if_radiative_eV": 1.82, "emission_width_at_300_K_eV": 0.3}}, "ground_state": {"method": "r²SCAN+rVV10", "program": "our DFT code", "energy_above_hull_meV_per_atom": 0, "magnetic_order_without_4f_moments": "none"}, "notes_on_the_results": {"notes": ["Aligned by the mean electrostatic potential, HSE06's valence-band top lies 0.37 eV below r²SCAN+rVV10's, and its conduction-band bottom 0.23 eV above r²SCAN+rVV10's, whose gap is 2.40 eV with the supercell's settings. The 4f electrons of Tm are held in the core, so any band edge, level or trapping that they would bring is left out. Unless it is said below, a deep level stays put while those edges move, so its depth changes by that edge's shift.", "At a charge of 0 the electron has a wide orbital made of the band's own states, so that electron's energy is counted from the conduction-band bottom, and moves with it from r²SCAN to HSE06.", "At a charge of +3, it has 4 S at 2.44 to 2.59 Å. At a charge of +2, with one unpaired electron and 62% of the atoms' spin on two Tm, it has 4 S at 2.45 to 2.62 Å. At a charge of +1, it has 3 S at 2.51 Å and 1 Tm at 2.88 Å. At a charge of 0, with one unpaired electron, it has 3 S at 2.51 Å and 1 Tm at 2.86 Å.", "From its element at 0 K, whatever else that would form, it costs 0.37 eV less.", "At a charge of +2 the defect can capture a hole from the valence-band top, which frees 2.11 eV. The atoms then move, by 1.5 amu^½ Å in mass-weighted distance, and give 0.29 eV to phonons, so the emission peaks at 1.82 eV. Of that relaxation, 0.18 eV is the correction for the cell's size, mostly for the ions' polarisation beyond it. The motion and its forces are only those within the cell. By the forces that set off that motion, the phonons' mean energy is 31 meV, and so the Huang–Rhys factor is 9.1. That makes the band 0.22 eV wide at half its height in the cold, and 0.30 eV at 300 K. The two states' parabolas cross 2.9 eV up, which is the classical barrier to capture without light. Any error in HSE06's gap passes into these energies. Stiff modes rule the phonons' mean energy, so the Huang–Rhys factor is a lower bound. This isn't the light of a transition within Tm's own d or f shells, which wasn't calculated. In our tests in GaN, this method's emission peaks were 0.15 to 0.9 eV too low.", "The spin isn't settled, since with two unpaired electrons the charge of +1 lies only about 0.07 eV higher than with none.", "With the Fermi level at the valence-band top, the formation energy is 7.72 eV at a charge of −1. By these runs that charge is never stable, and in a larger cell the defect may not keep it.", "With the Fermi level less than 0.93 eV above the valence-band top its energy is below zero, so it would form until it had pushed the Fermi level back.", "The level (+1/0) is probably shallow, since nearly all of its depth is the correction for the cell's size. The size correction reaches 1.9 eV, so the energy at a charge of +3 is less sure. The charge +2 is stable by only 0.06 eV, which is within this method's error, so it may not be stable at all. Each charge's spin was chosen at a k-point that splits degenerate levels, and in PBEsol unless another came close there, so a higher one may be the true one. Only its likeliest places were calculated, so a lower one may have been missed. Only the nearest neighbours are listed, so longer bonds may be left out. HSE06 often makes so wide a gap too narrow, by a few tenths of an eV or, in the widest, by over 2 eV, so levels may lie further from one edge or both than is given, and one just inside the true gap may be missed. The edges' error also passes into the formation energies of charged states, and of those with a shallow or localised carrier.", "Another form of this crystal is 2 meV per atom lower, so this one may be unstable to a distortion that this supercell can't hold."]}, "run_times": {"this_property": ["Our DFT code, r²SCAN single point, 2 runs (4 atoms): 5 s (100 k-points) and 6 s (392 k-points) on 4 vCPUs (AMD EPYC).", "Our DFT code, r²SCAN single point with band energies, 3 runs (4 atoms): from 6 s (100 k-points, bands at 13 k-points) to 7 s (100 k-points, bands at 60 k-points) on 4 vCPUs (AMD EPYC), summing to 19 s.", "Our DFT code, HSE06 single point with band energies (4 atoms, 100 k-points, bands at 1 k-point): 16 s on 16 vCPUs (AMD EPYC).", "Our DFT code, r²SCAN DFPT Γ-point phonons, permittivity and Born charges with their ground state (4 atoms, 100 k-points, 240-point k-mesh for the field's response in a reduced basis, 1,600-point k-mesh for the sum of the electric susceptibility): 3.3 min on 4 vCPUs (AMD EPYC).", "pydefect, finite-size charge corrections, 20 runs: 2 to 3 s each on 4 vCPUs, summing to 41 s.", "Its runs, timed or not, include those on the perfect crystal, and any on an element, but not those behind its hull of competing phases."]}}